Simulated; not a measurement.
{"title": "Later ligand exchange, on amorphous Ta₂O₅ with 4.7 OH per nm²: first Zr(NEtMe)₄ binds at O–H and loses NEtMe as HNEtMe; and in this step the grafted group loses NEtMe as HNEtMe to another O–H", "sort": "later ligand exchange", "process": "Steps of this sort occur in a precursor's half-cycle of atomic layer deposition. These molecules and this surface are one of many combinations that were calculated for comparison, and need not be a working process.", "equation": "O–H* + O–Zr(NEtMe)₃* → (O)₂Zr(NEtMe)₂* + HNEtMe", "notation": "A star marks what is bound to the surface. The atoms before a grafted atom count the surface's hydrogens that its ligands have taken, and it may be bonded to more. NEtMe is ethylmethylamido.", "surface": "amorphous Ta₂O₅ with 4.7 OH per nm², carrying the product of O–H* + Zr(NEtMe)₄ → O–Zr(NEtMe)₃* + HNEtMe. As first prepared, its Zr atom was bonded to one O and one OH of the face's own", "molecules": ["Zr(NEtMe)₄, tetrakis(ethylmethylamido)zirconium (TEMAZ)", "HNEtMe, ethylmethylamine"], "series": [{"series": "on several surfaces: first Zr(NEtMe)₄ binds at X–H and loses NEtMe as HNEtMe; and in this step the grafted group loses NEtMe as HNEtMe to another X–H", "what_changes": "the surface", "here": "amorphous Ta₂O₅ with 4.7 OH per nm²"}, {"series": "on amorphous Ta₂O₅ with 4.7 OH per nm²: first M(NEtMe)₄ binds at O–H and loses NEtMe as HNEtMe; and in this step the grafted group loses NEtMe as HNEtMe to another O–H", "what_changes": "the central atom M", "here": "Zr"}, {"series": "on amorphous Ta₂O₅ with 4.7 OH per nm²: first ZrL₄ binds at O–H and loses L as HL; and in this step the grafted group loses L as HL to another O–H", "what_changes": "the ligand L", "here": "NEtMe"}, {"series": "on amorphous Ta₂O₅ with 4.7 OH per nm²: Zr(NEtMe)₄ loses one NEtMe after another, the first as it arrives from the gas", "what_changes": "the number of ligands already lost", "here": 1}], "method": {"slab": "The slab was cut from a glass that the learned potential PET-MAD-S 1.6 quenched from the melt, and that r²SCAN+rVV10 relaxed to zero stress. Its lower part is held, and carries three split water molecules. That potential placed the water, and annealed the slab, and r²SCAN+rVV10 then chose among several forms. This is one patch of 1.3 nm² of one glass, whose sites differ from each other and from other patches'. For this record DFT relaxed all but the 49 held atoms of the slab's 138 (Ta₂₄ZrC₉H₃₅N₃O₆₆), in a periodic cell of 11.13 by 11.42 Å at 92° (1.27 nm²) that is 30 Å high.", "dft": "Plane-wave PAW DFT in our DFT code, with a cutoff of 540 eV (around which the plane waves fade out), the Γ point alone, Gaussian smearing of 0.01 eV and a dipole correction. Each gas is one molecule in a box, at the same cutoff. Structures were converged on r²SCAN+rVV10's own forces, to 0.03 eV/Å unless a doubt says otherwise, by our optimiser, in which a learned potential only chooses the next point. Each energy is then a single point with a search for lower electronic states, magnetic ones included. The values in HSE06-D3(BJ), rev-vdW-DF2, RPBE and ωB97M-V are such single points on r²SCAN+rVV10's structures, and not those methods' own minima or saddles. RPBE has no dispersion term, so can put a state that dispersion binds, as it does a large adsorbed molecule, far too high.", "search": "Paths were searched with the potential PET-MAD (PET-MAD-S 1.6, learned from r²SCAN without spin), with D3(BJ) added. From 30 choices of reacting atoms it relaxed 342 poses with the bonds half made, tried to climb from 39 of them to saddles, and drove the bonds from 20 other starts, and found 42 paths, repeats included. The choices were of these sorts: at an OH bonded to one Ta and one Zr, with that group's own hydrogen; at an OH bonded to one Ta, with that group's own hydrogen; at an OH bonded to two Ta, with that group's own hydrogen; at an OH bonded to one Ta and one Zr, with the proton of a neighbour, an OH bonded to one Ta; at an OH bonded to two Ta, with the proton of a neighbour, an OH bonded to one Ta; at an OH bonded to one Ta, with the proton of a neighbour, an OH bonded to two Ta; at an O atom bonded to two Ta, with the proton of a neighbour, an OH bonded to one Ta. A second learned potential made 192 further searches for saddles. 2 of the lowest paths were then tried in DFT. The record gives one that runs downhill from the gas if there is one, and otherwise the lowest, preferring those without side reactions. A lower path, or another reaction altogether, may exist. For the starting surface, DFT also began from a like step's form, with this step's elements put in and relaxed on a learned potential.", "zero_point_terms": "They are harmonic, from the vibrations of 20 atoms at and around the reacting bonds, with all the others held. Each is for r²SCAN+rVV10's own states, and needn't suit a method whose value is between others. None is given for a value whose free molecule isn't wholly among those atoms."}, "known_errors": ["This sort of step missed our check against measurements. Against 4 measured apparent activation energies, of silanes with silica's OH and of water with Al–CH₃, with zero-point terms added, r²SCAN+rVV10 was off by 0.27 eV on average (31% of their mean size), and too low in 2. On the same structures the error was 0.26 eV (30%) in HSE06-D3(BJ), 0.28 eV (33%) in rev-vdW-DF2, 0.48 eV (56%) in RPBE. Of 5 differences over 0.3 eV between those cases, r²SCAN+rVV10 had the right sign in 3, and was off by 0.45 eV (55%) on average. One reference was measured in supercritical CO₂, and one is our slope through two measured rates. No barrier of a metal precursor, or on a nitride, was checked. As a rough test of energies, one molecule's ligand exchanges in r²SCAN+rVV10 released this share of a whole cycle's measured heat, which includes the film's condensation: 72% for Al₂O₃.", "In 97 random steps of this kind, searched with one potential, a second search with twice the tries found a path more than 0.1 eV lower, or one with no barrier, in 16, where barriers averaged 0.9 eV. Three slower ones hadn't ended, and neither search can find a mechanism that wasn't among its routes.", "On our structures, mostly of non-metals, VASP's single points repeated 133 of r²SCAN+rVV10's barriers to 0.008 eV on average (1% of their mean size), and 159 reaction energies to 0.012 eV (1%). A finer k-mesh moved such values by under 0.01 eV on average (under 1%), and by 0.17 eV at most.", "Energies are electronic ones, extrapolated to no smearing, with no zero-point, thermal or entropy terms and no spin–orbit coupling. They hold for this slab and coverage, and the slab's size wasn't varied for this case."], "doubts": ["Some of these results are doubtful; see the notes after them."], "reacting_bonds": {"site_and_mechanism": "at an OH bonded to one Ta, with the proton of a neighbour, an OH bonded to two Ta", "bonds_to_form": ["H96–N105", "Zr102–O94"], "bonds_to_break": ["O79–H96"], "bonds_free_to_break_or_stay": ["Zr102–N105"]}, "outcome": "No saddle was found, and the barrier is unknown. The path that ran downhill began 0.17 eV above the surface before the step, and the way there wasn't calculated.", "values": [{"quantity": "barrier", "definition": "No saddle was found, in r²SCAN+rVV10. The other methods didn't test that.", "eV": null}, {"quantity": "reaction energy", "definition": "The energy of the products apart less that of the surface before the step. It's negative where the step releases energy. The surface after was relaxed from this path's end, and may not be in its lowest form.", "eV": {"r²SCAN+rVV10": 0.03, "HSE06-D3(BJ)": -0.08, "rev-vdW-DF2": -0.05, "RPBE": -1.25, "ωB97M-V": -0.03}, "agreement": "The slab's 4 methods with dispersion lie on both sides of zero, and span 0.11 eV."}, {"quantity": "reaction energy to the lowest product found", "definition": "The same equation's energy, to the lowest product of a separate search over sites and conformers, which a learned potential proposed and DFT relaxed. No path to that product was calculated. This case's series take this value. Its route or site, before it relaxed: at an O atom bonded to two Ta, with the proton of a neighbour, an OH bonded to one Ta. In it O69 is bonded to Ta77, Ta60 and Zr102; O94 is bonded to Ta77 and Zr102; Zr102 is bonded to N105, O94, O100, N129, O70, O84, O69 and C104. It's the lower of the two in r²SCAN+rVV10, but in RPBE the product of the plain reaction energy lies lower.", "eV": {"r²SCAN+rVV10": -0.42, "HSE06-D3(BJ)": -0.43, "rev-vdW-DF2": -0.35, "RPBE": -0.6, "ωB97M-V": -0.56}, "agreement": "The slab's 4 methods with dispersion agree on the sign, and span 0.21 eV, or 50% of r²SCAN+rVV10's value. RPBE, without dispersion, has the same sign as r²SCAN+rVV10."}, {"quantity": "reaction energy before anything leaves", "definition": "The energy of the path's end less that of the surface before the step.", "eV": {"r²SCAN+rVV10": -1.11, "HSE06-D3(BJ)": -1.14, "rev-vdW-DF2": -1.03, "RPBE": -1.08, "ωB97M-V": -1.22}, "agreement": "The slab's 4 methods with dispersion agree on the sign, and span 0.19 eV, or 17% of r²SCAN+rVV10's value. RPBE, without dispersion, has the same sign as r²SCAN+rVV10.", "zero_point_term_to_add_eV": {"r²SCAN+rVV10": 0.08}}, {"quantity": "desorption energy of what leaves", "definition": "The energy of the products apart less that of the path's end. It includes the surface's relaxation afterwards, and no barrier to it was searched for.", "eV": {"r²SCAN+rVV10": 1.14, "HSE06-D3(BJ)": 1.06, "rev-vdW-DF2": 0.98, "RPBE": -0.18, "ωB97M-V": 1.19}, "agreement": "The slab's 4 methods with dispersion agree on the sign, and span 0.21 eV, or 18% of r²SCAN+rVV10's value. RPBE, without dispersion, has the opposite sign to r²SCAN+rVV10."}], "notes": ["DFT reached a form of the surface 0.05 eV below the one that it began from, and energies count from the lower. A state that doesn't share that form may be too high by about as much."], "states": {"about": "All of these are r²SCAN+rVV10's, unless a key names another method. An atom's number is its place in the cell, and a bonded neighbour is any atom within about 1.3 times the sum of the covalent radii, which at a saddle can be a mere contact. Energies count from the surface before the step, with any arriving gas far away. Stiff vibrations are the harmonic ones above 1300 cm⁻¹, of the atoms around the reacting bonds alone. A slab's gap and edges are those of the whole thin slab at its k-points, surface states and underside included, so they aren't the material's own. Where a molecule has no bound empty level, its LUMO is a state of its box. The dipole is the whole cell's, and is positive where its positive end is on top.", "in_order": [{"state": "the surface before the step", "is": "a minimum", "energy_eV": 0.0, "lengths_Å": {"H96–N105": 3.53, "Zr102–O94": 3.52, "O79–H96": 0.96, "Zr102–N105": 2.05}, "bonded_neighbours_Å": {"O79": "H96 0.96, Ta62 2.10, Ta77 2.17", "O94": "H95 1.01, Ta77 1.89", "H96": "O79 0.96", "Zr102": "N105 2.05, N117 2.07, N129 2.10, O100 2.16, O84 2.37", "N105": "C106 1.45, C104 1.45, Zr102 2.05"}, "bader_charges_e": {"O79": -1.28, "O94": -1.23, "H96": 0.61, "Zr102": 2.45, "N105": -1.25}, "gap_eV": {"r²SCAN+rVV10": 2.09, "HSE06-D3(BJ)": 2.99}, "band_edges_from_the_vacuum_eV": {"r²SCAN+rVV10": {"highest_filled": -4.73, "lowest_empty": -2.64}, "HSE06-D3(BJ)": {"highest_filled": -5.34, "lowest_empty": -2.35}}, "dipole_e_Å": 0.52}, {"state": "the path's start", "is": "no minimum, but the point from which DFT's free relaxation began, as the potential's search placed it", "energy_eV": 0.17, "lengths_Å": {"H96–N105": 2.01, "Zr102–O94": 2.81, "O79–H96": 0.98, "Zr102–N105": 2.15}}, {"state": "the path's end", "is": "a minimum", "energy_eV": -1.11, "lengths_Å": {"H96–N105": 1.03, "Zr102–O94": 2.3, "O79–H96": 1.84, "Zr102–N105": 2.37}, "bonded_neighbours_Å": {"O79": "Ta62 1.92, Ta77 2.02", "O94": "H95 0.96, Ta77 2.08, Zr102 2.30", "H96": "N105 1.03", "Zr102": "N129 2.06, N117 2.08, N105 2.37, O100 2.15, O84 2.18, O94 2.30", "N105": "H96 1.03, C106 1.47, C104 1.48, Zr102 2.37"}, "bader_charges_e": {"O79": -1.22, "O94": -1.27, "H96": 0.45, "Zr102": 2.52, "N105": -1.14}, "gap_eV": {"r²SCAN+rVV10": 2.35, "HSE06-D3(BJ)": 3.28}, "dipole_e_Å": 0.77}, {"state": "the surface after the step", "is": "a minimum", "lengths_Å": {"Zr102–O94": 2.16}, "stiff_vibrations_per_cm": [3781, 3867], "bonded_neighbours_Å": {"O79": "Ta62 1.92, Ta77 1.97", "O94": "H95 0.96, Ta77 2.13, Zr102 2.16", "Zr102": "N129 2.02, N117 2.02, O84 2.12, O100 2.14, O94 2.16, C116 2.84, C128 2.84"}, "bader_charges_e": {"O79": -1.18, "O94": -1.29, "Zr102": 2.5}, "gap_eV": {"r²SCAN+rVV10": 2.81, "HSE06-D3(BJ)": 3.75}, "band_edges_from_the_vacuum_eV": {"r²SCAN+rVV10": {"highest_filled": -5.15, "lowest_empty": -2.34}, "HSE06-D3(BJ)": {"highest_filled": -5.77, "lowest_empty": -2.02}}, "dipole_e_Å": 0.77}, {"state": "the leaving gas", "is": "a molecule of C₃H₉N", "lengths_Å": {"H96–N105": 1.01}, "bonded_neighbours_Å": {"H96": "N105 1.01", "N105": "H96 1.01, C106 1.45, C104 1.45"}, "bader_charges_e": {"H96": 0.33, "N105": -1.03}, "homo_lumo_gap_eV": {"r²SCAN+rVV10": 5.15, "HSE06-D3(BJ)": 5.6}}]}, "structures": {"about": "Positions in Å of the reacting groups and the atoms that hold them, with the vacuum along +z. The slab is periodic in its plane, so two bonded atoms may be printed a cell apart. The minima and saddles are r²SCAN+rVV10's.", "the path's start": "Ta62 8.21 10.13 14.18; Ta77 6.01 11.60 16.01; O79 7.95 10.64 16.18; O84 5.32 9.70 16.23; O94 5.95 11.43 17.98; H95 6.43 12.09 18.48; H96 7.99 9.97 16.90; O100 3.67 7.98 16.96; Zr102 5.39 8.68 18.15; C103 9.81 7.88 17.91; C104 8.33 7.60 18.14; N105 7.52 8.78 18.45; C106 8.08 9.55 19.55; H107 9.97 8.66 17.18; H108 10.31 8.17 18.84; H109 10.32 6.98 17.54; H110 8.24 6.86 18.95; H111 7.90 7.14 17.24; H112 7.35 10.28 19.90; H113 8.34 8.91 20.41; H114 8.99 10.09 19.27; N117 5.38 6.68 18.78; N129 4.35 9.47 19.78", "the path's end": "Ta62 8.21 10.17 14.25; Ta77 6.12 11.60 15.91; O79 7.96 10.76 16.06; O84 5.38 9.71 16.16; O94 5.87 11.29 17.95; H95 5.94 12.05 18.54; H96 7.82 9.75 17.59; O100 3.66 8.17 17.07; Zr102 5.17 9.13 18.25; C103 9.68 7.85 17.89; C104 8.16 7.79 18.02; N105 7.54 9.10 18.34; C106 8.00 9.63 19.63; H107 9.98 8.66 17.23; H108 10.16 7.97 18.86; H109 10.06 6.92 17.45; H110 7.85 7.09 18.79; H111 7.72 7.46 17.07; H112 7.46 10.55 19.86; H113 7.80 8.90 20.41; H114 9.06 9.86 19.62; N117 5.30 7.31 19.25; N129 4.09 10.04 19.75"}, "notes_on_the_results": {"doubts": ["The step draws O100 and O94, which are to hold Zr102, from 4.8 to 4.1 Å apart. Its energies include any strain of that, and may be far lower at a closer pair."]}, "run_times": ["search for the lowest product with the learned potential PET-MAD and D3(BJ), 2 runs (138 to 151 atoms): 1,059 to 1,087 s each on 16 vCPUs (AMD EPYC, Intel Xeon).", "first guesses at the step's saddles with the learned potential PET-MAD and D3(BJ), 2 runs (138 to 151 atoms): 844 to 964 s each on 16 vCPUs (AMD EPYC, Intel Xeon).", "relaxations with a learned potential, and not DFT, 2 runs (125 to 138 atoms): 10 to 67 s each on one shared H100.", "checks of the proposed structures with the learned potential PET-MAD and D3(BJ), 3 runs (138 to 151 atoms): 91 to 289 s each on 8 vCPUs (Intel Xeon).", "r²SCAN+rVV10 relaxation in our DFT code, with the learned potential PET-MAD choosing the steps, 13 runs (102 to 138 atoms): 64 to 498 s each on 16 vCPUs (AMD EPYC, AMD EPYC 9755, Intel Xeon).", "r²SCAN+rVV10 single point in our DFT code, with a search for lower electronic states, 16 runs (102 to 138 atoms): 101 to 740 s each on 16 vCPUs (AMD EPYC, AMD EPYC 9755, Intel Xeon, Intel Xeon 6975P-C, Intel Xeon Platinum 8259CL).", "r²SCAN+rVV10 relaxation of a molecule in our DFT code, with the learned potential PET-MAD choosing the steps (49 atoms): 73 s on 16 vCPUs (AMD EPYC).", "r²SCAN+rVV10 single point of a molecule in our DFT code, with a search for lower electronic states (49 atoms): 75 s on 16 vCPUs (AMD EPYC).", "relaxations with the learned potential PET-MAD and D3(BJ), 2 runs (125 to 138 atoms): 150 to 218 s each on 16 vCPUs (AMD EPYC).", "search for the step's paths with the learned potential PET-MAD and D3(BJ) (138 atoms): 11,506 s on 16 vCPUs (AMD EPYC).", "searches for saddles and their ends with a learned potential, and not DFT, 3 runs (138 atoms): 23 to 161 s each on one shared H100.", "turning groups about their bonds, with no energies: 5 s on 4 vCPUs (Intel Xeon).", "r²SCAN+rVV10 search for saddles and their ends in our DFT code, with the learned potential PET-MAD choosing the steps (138 atoms): 6,719 s on 16 vCPUs (Intel Xeon).", "r²SCAN+rVV10 relaxation of a molecule in our DFT code, with the learned potential PET-MAD choosing the steps, 2 runs (13 atoms): 39 to 44 s each on 8 vCPUs (Intel Xeon).", "r²SCAN+rVV10 single point of a molecule in our DFT code, with a search for lower electronic states, 2 runs (13 atoms): 40 to 49 s each on 8 vCPUs (Intel Xeon).", "rev-vdW-DF2 single point in our DFT code, with a search for lower electronic states, 2 runs (125 to 138 atoms): 141 to 188 s each on 16 vCPUs (AMD EPYC 9755, Intel Xeon).", "RPBE single point in our DFT code, with a search for lower electronic states, 2 runs (125 to 138 atoms): 61 to 82 s each on 16 vCPUs (AMD EPYC 9755, Intel Xeon 6975P-C).", "HSE06-D3(BJ) single point in our DFT code, with a search for lower electronic states, 2 runs (125 to 138 atoms): 22 to 23 s each on one H100.", "ωB97M-V single point in our DFT code, with a search for lower electronic states, 2 runs (125 to 138 atoms): 47 to 49 s each on one H100.", "rev-vdW-DF2 single point of a molecule in our DFT code, with a search for lower electronic states (13 atoms): 37 s on 8 vCPUs (Intel Xeon).", "RPBE single point of a molecule in our DFT code, with a search for lower electronic states (13 atoms): 17 s on 8 vCPUs (Intel Xeon).", "HSE06-D3(BJ) single point of a molecule in our DFT code, with a search for lower electronic states (13 atoms): 38 s on 8 vCPUs (Intel Xeon).", "ωB97M-V single point of a molecule in our DFT code, with a search for lower electronic states (13 atoms): 99 s on 8 vCPUs (Intel Xeon).", "rev-vdW-DF2 single points on 2 structures in our DFT code, with a search for lower electronic states (138 atoms): 302 s on 16 vCPUs (Intel Xeon Platinum 8488C).", "RPBE single points on 2 structures in our DFT code, with a search for lower electronic states (138 atoms): 262 s on 16 vCPUs (Intel Xeon).", "HSE06-D3(BJ) single points on 2 structures in our DFT code, with a search for lower electronic states (138 atoms): 43 s on one H100.", "ωB97M-V single points on 2 structures in our DFT code, with a search for lower electronic states (138 atoms): 94 s on one H100.", "r²SCAN+rVV10 force constants by finite differences in our DFT code, 3 runs (125 to 138 atoms): 1,717 to 3,365 s each on 16 vCPUs (AMD EPYC 9755, Intel Xeon).", "r²SCAN+rVV10 force constants by finite differences in our DFT code (13 atoms): 186 s on 8 vCPUs (AMD EPYC)."]}